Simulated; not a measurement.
{"formula": "BaZrS3", "space_group": "Cc", "property": "refractive index and optical absorption", "method": {"name": "r²SCAN+rVV10 by independent particles, moved to HSE06's gap, without excitons, local fields, phonons or spin–orbit coupling", "program": "dft", "known_error": "In our tests on 54 crystals with direct gaps over 1.2 eV, it missed the refractive index measured below the gap by 3% on average, while Abbe numbers were about a quarter too high, and absorption near the edge was often only half the measured."}, "caution": "The crystal's structure or ground state is in some doubt; see the notes after the results.", "structure": {"cell": {"a": 6.899, "b": 11.895, "c": 6.325, "beta": 100.16}, "sites": [["Ba", "4a", 0, 0.172, 0], ["Zr", "4a", 0.0069, 0.4921, 0.7363], ["S", "4a", 0.0054, 0.3299, 0.4853], ["S", "4a", 0.2498, 0.0826, 0.442], ["S", "4a", 0.2639, 0.4161, 0.045]], "relaxed_in": "r²SCAN+rVV10", "starting_structure": "a calculated one from the Alexandria database"}, "values": {"refractive_index_at_long_wavelengths": 2.77, "electronic_permittivity": 7.66, "refractive_index_at_589_nm": 2.75, "refractive_index_at_589_nm_by_polarisation": {"at 26° from c": 2.82, "along b": 2.5, "at 16° from a": 2.84}, "birefringence_at_long_wavelengths": 0.308, "birefringence_at_589_nm": 0.332, "abbe_number": null, "onset_of_direct_absorption_at_1_per_μm_eV": 1.02, "onset_above_band_gap_eV": 0.04, "onset_of_direct_absorption_at_10_per_μm_eV": 1.86, "direct_absorption_at_589_nm_per_μm": 20, "efficiency_of_an_ideal_solar_cell_0.5_μm_thick_by_direct_absorption_percent": 29.4}, "ground_state": {"method": "r²SCAN+rVV10", "program": "dft", "energy_above_hull_meV_per_atom": 66, "magnetic_order": "none"}, "notes_on_the_results": {"notes": ["Every transition is moved up by 0.46 eV, which makes the least direct gap 1.00 eV, as in HSE06. The band gap in HSE06 is 0.97 eV, and without phonons nothing is absorbed between the two.", "The transition across r²SCAN+rVV10's least direct gap, at Γ, is allowed: its Kane energy 2|p|²/m is 1.23 eV, as a mean over polarisations. That is summed over the 2 transitions within about 0.03 eV of the lowest.", "Some polarisation reaches 1 per μm at 1.00 eV, and at 1.51 eV all of them do, a spread of 0.51 eV. The first polarisation lies along b and the last at 39° from c, 90° apart.", "Up to 8 eV, the mean ε₂, smoothed by 0.1 eV, has peaks of 4.7 at 2.1 eV, 6.3 at 3.5 eV and 8.8 at 5.6 eV.", "Light of 589 nm lies above the direct gap, so the index there is the real part of a complex one, which we haven't tested and which can change fast with the wavelength. The mean index doesn't rise from 656 nm to 486, where it is 2.97 and 2.56, so it has no Abbe number.", "The mean indices, the absorption, its onsets and the efficiency are from n and k averaged over the three principal polarisations, whose permittivities are the eigenvalues of the complex tensor. The electronic permittivity is the mean of those eigenvalues in the static limit, and so needn't be the mean index squared. At 589 nm the three polarisations have indices of 2.50, 2.56 and 3.19, and coefficients 4πk/λ of 5.9, 6.0 and 47 per μm. The principal polarisations aren't all linear here, so their indices differ from those of linear ones, which give the birefringence. The onsets that are given for single polarisations are for linear ones, which needn't be these. Where the polarisations differ much, a real film or powder can be far from their mean, depending on its grains' size and orientation.", "Sunlight (AM1.5G) offers 49.6 mA/cm² above the band gap of 0.97 eV, of which a film 500 nm thick on a mirror, with no reflection at its front, absorbs 46.6. With only the radiative loss of a perfect absorber with that gap, a film's efficiency would be 29.4%.", "The onsets share the error of HSE06's gap. In our tests on 27 semiconductors to which it gave under 1 eV, HSE06 missed the measured gap by 0.2 eV on average.", "The remaining notes are on the crystal's structure and ground state.", "The crystal lies 66 meV per atom above another structure of this formula, one from the Materials Project in space group Pnma.", "At its size, the gap in r²SCAN+rVV10 is typically 20 to 40% too narrow, by our tests, and can be under half the real one."]}, "run_times": {"this_property": ["HSE06 single point with band energies (10 atoms, 64 k-points, bands at 1 k-point): 55 s on 16 vCPUs (Intel Xeon).", "r²SCAN+rVV10 single point with independent-particle optics (10 atoms, 150 k-points, 107 bands, k·p interpolation between the k-points): 2.5 min on 4 vCPUs (Intel Xeon).", "r²SCAN+rVV10 single point with independent-particle optics (10 atoms, 150 k-points, 1 k-point for the optics, 36 empty bands): 23 s on 16 vCPUs (Intel Xeon).", "Together these used 31 vCPU-minutes."]}}